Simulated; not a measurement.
{"formula": "CoP2", "space_group": "P2_1/c", "property": "relaxed structure and ground state", "method": {"name": "optB88-vdW", "program": "VASP 6.6.1", "in_general": "The crystal is relaxed with density functional theory in VASP, a plane-wave PAW code, using optB88-vdW, a nonlocal van der Waals functional, with spin. DFT starts from a learned potential's guess (PET-MAD or PET-OMat) where that lies near the starting structure, and from the starting structure too where the guess goes far. A few collinear magnetic orders are tried wherever a moment survives, and the relaxation keeps the starting symmetry unless such an order lowers it. All this is at 0 K, for perfectly ordered crystals, without zero-point energy, spin–orbit coupling or a Hubbard U. VASP gives the energies, forces and stresses, and our own optimiser moves the atoms and the cell, with the stress corrected for the finite cutoff."}, "structure": {"cell": {"a": 5.573, "b": 5.569, "c": 5.637, "beta": 114.26}, "sites": [["Co", "4e", 0.2282, 0.0015, 0.213], ["P", "4e", 0.1609, 0.1284, 0.8196], ["P", "4e", 0.3426, 0.6267, 0.1336]], "relaxed_in": "optB88-vdW", "starting_structure": "a measured one from the Crystallography Open Database", "before_relaxation": {"space_group": "P2_1/c", "cell": {"a": 5.551, "b": 5.549, "c": 5.614, "beta": 114.71}, "sites": [["Co", "4e", 0.2292, 0.0012, 0.2141], ["P", "4e", 0.1617, 0.1279, 0.818], ["P", "4e", 0.341, 0.6267, 0.1352]]}}, "values": {"volume_Å3_per_atom": 13.29, "density_g_per_cm3": 5.03, "formation_energy_eV_per_atom": -0.549, "band_gap_eV": 0.44, "least_direct_gap_eV": 0.46, "magnetic_order": "none"}, "measured": ["Measured at an unlisted temperature: a = 5.551 Å, b = 5.549 Å, c = 5.614 Å and β = 114.71° (Jeitschko et al., Journal of Solid State Chemistry 52, 320, 1984; COD 1536136). The relaxed volume is 1.5% larger. In the measured cell, the relaxed fractional coordinates put every atom within 0.02 Å of its measured place."], "notes_on_the_results": {"notes": ["Relaxed CoP₂: space group P2_1/c, 12 atoms in the primitive cell, 13.29 Å³ per atom, 5.03 g/cm³", "Neighbours: Co has 6 P at 2.21 to 2.30 Å and 1 Co at 2.69 Å [CoP₆ octahedron, angles 80 to 105°]. P1 has 3 Co (1 at 2.21 and 2 at 2.22 Å) and 1 P at 2.24 Å. P2 has 1 P at 2.24 Å and 3 Co (1 at 2.28, 1 at 2.29 and 1 at 2.30 Å).", "Formation energy: −0.549 eV per atom, from ferromagnetic hcp Co (space group P6_3/mmc) and black P (space group Cmce; measured enthalpies start from red P or else from white P, which lies higher).", "Magnetism: no moments survive from a start with parallel spins.", "Band gap (optB88-vdW): 0.44 eV, indirect, from the zone-boundary point k = (0.5, 0, 0) to a point near k = (0.02, 0, 0.24). The least direct gap is 0.46 eV, at the zone-boundary point k = (0.5, 0, 0). Here k is in the reciprocal axes of the conventional cell."]}, "run_times": {"this_calculation": ["The learned potential PET-OMat, first guess at the structure, which DFT may not use (12 atoms): 7 s on 4 vCPUs (Intel Xeon).", "VASP, optB88-vdW single point, 2 runs (12 atoms): 66 s (36 k-points, spin-polarised, light settings) and 1.7 min (128 k-points) on 16 vCPUs.", "The learned potential PET-OMat, finite-difference Hessian to precondition DFT's relaxation (12 atoms): 10 s on 4 vCPUs (Intel Xeon).", "VASP, optB88-vdW relaxation (12 atoms, 72 k-points, 4 steps): 4.1 min on 16 vCPUs (AMD EPYC).", "VASP, optB88-vdW single point with band energies (12 atoms, 128 k-points, bands at 274 k-points): 5.9 min on 16 vCPUs (AMD EPYC).", "Together these used 3.4 vCPU-hours."]}}